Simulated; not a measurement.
{"formula": "Pd3SnTe", "space_group": "Pmc2_1", "property": "orbital make-up of the electronic states", "method": {"name": "r²SCAN, with Löwdin's projections of the states", "program": "our DFT code", "known_error": "In our tests on 61 crystals, our DFT code and VASP agreed within 0.05 eV on a centre and 1 point on a share nine times in ten, but another choice of orbitals often changes a share by 10 to 60% of itself, and typically moves a centre by 0.1 eV, or by 0.3 for an early metal's d and 0.7 for a metal's p."}, "notes": ["Our DFT code projects the states on free atoms' orbitals, made orthogonal by Löwdin's method, and our own script averages over energy, so counts and shares are approximate.", "A shell's centre is the mean energy of the middle 80% of its filled states, over all its element's atoms, and its marks are the means around their 10% and 90% points. Its count includes its share of the bonds, so a formally empty shell has one too.", "Energies are from the Fermi level, and states are counted down to −12 eV, or −17 for Sn 5s, Sn 5p, Te 5s and Te 5p. A shell may have gaps between its marks, so its centre is a mean and needn't be a level. Weight in a distant band can pull a mark far out, and the centre too.", "Densities of states are of both spins, and are converged to about 5%, except beside narrow peaks and in dips. Those at the Fermi level are averaged over about 0.1 eV, so beside a steep edge they take in its tail.", "The rest of the states lies in shells that aren't named, such as most elements' outer s, or in no orbital, as between the atoms. Most metals' empty p shells aren't projected on, so their neighbours' counts and shares take in part of that weight.", "These states are calculated without spin–orbit coupling, which would split Sn 5p and Te 5p."], "structure": {"cell": {"a": 4.399, "b": 8.303, "c": 5.528}, "sites": [["Pd", "2a", 0, 0.0485, 0], ["Pd", "2a", 0, 0.2935, 0.3814], ["Pd", "2b", 0.5, 0.2052, 0.7396], ["Sn", "2b", 0.5, 0.125, 0.2667], ["Te", "2a", 0, 0.3693, 0.8621]], "relaxed_in": "r²SCAN", "starting_structure": "a calculated one from the Alexandria database"}, "values": {"filled_shells": {"Pd 4d": {"electrons_per_atom": 9.3, "centre_eV": -3.25, "lower_mark_eV": -5.1, "upper_mark_eV": -1.6}, "Sn 5s": {"electrons_per_atom": 1.4, "centre_eV": -7.97, "lower_mark_eV": -9.8, "upper_mark_eV": -1.6}, "Sn 5p": {"electrons_per_atom": 2.5, "centre_eV": -4.06, "lower_mark_eV": -6.5, "upper_mark_eV": -0.8}, "Te 5s": {"electrons_per_atom": 1.8, "centre_eV": -12.09, "lower_mark_eV": -13.0, "upper_mark_eV": -5.6}, "Te 5p": {"electrons_per_atom": 4.1, "centre_eV": -4.03, "lower_mark_eV": -6.1, "upper_mark_eV": -0.8}}, "states_at_the_fermi_level_per_eV_per_atom": 0.45, "mean_states_per_eV_per_atom_in_ranges_from_the_fermi_level": {"−1.5 to 0 eV": 0.47, "−0.3 to 0 eV": 0.41, "0 to 0.3 eV": 0.49, "0 to 1.5 eV": 0.43}, "shares_at_the_fermi_level_percent": {"Pd 4d": 38, "Te 5p": 27, "Sn 5p": 21, "Sn 5s": 4, "Te 5s": 2, "the rest": 8}, "states_at_the_fermi_level_per_eV_per_atom_of_its_element": {"Pd 4d": 0.29, "Sn 5s": 0.087, "Sn 5p": 0.48, "Te 5s": 0.04, "Te 5p": 0.6}}, "ground_state": {"method": "r²SCAN", "program": "our DFT code", "energy_above_hull_meV_per_atom": 91, "magnetic_order": "none"}, "notes_on_the_results": {"notes": ["Within 1.5 eV of the Fermi level the density of states, per eV and atom and averaged over about 0.1 eV, is highest (0.73) at the lower end of that range. Within 1.5 eV of the Fermi level it is lowest (0.34) at +0.90 eV."]}, "run_times": {"this_property": ["Our DFT code, r²SCAN single point with density of states (10 atoms, 280 k-points, 1,440-point k-mesh for the density of states): 70 s on 16 vCPUs (Intel Xeon)."]}}